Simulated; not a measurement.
{"formula": "AgOCN", "space_group": "P2_1/m", "property": "band gap under pressure", "method": {"name": "r²SCAN+rVV10, from cells of slightly less and more volume with the shape and atoms relaxed, at 0 K", "program": "dft", "known_error": "In our tests of r²SCAN on nine mostly stiff crystals without moments, the gap's dE/d ln V was on average 1.0 eV from the measured one and its dE/dP 7 meV per GPa, though a soft crystal's error per GPa can be many times that."}, "notes": ["Its molecules, chains or layers are only weakly bound to one another, so the modulus, and any slope per GPa, is rough.", "The remaining notes are on the crystal's structure and ground state.", "r²SCAN+rVV10 puts Cu's and Ag's filled d levels too high, so such a compound's gap is typically 0.6 to 1.1 eV too narrow, and can close."], "caution": "Some of these results are doubtful; see the notes after them.", "structure": {"cell": {"a": 3.275, "b": 6.113, "c": 5.605, "beta": 86.42}, "sites": [["Ag", "2a", 0, 0, 0], ["C", "2e", 0.3187, 0.25, 0.4239], ["O", "2e", 0.4404, 0.25, 0.6192], ["N", "2e", 0.2046, 0.25, 0.2248]], "relaxed_in": "r²SCAN+rVV10", "starting_structure": "a measured one from the Crystallography Open Database"}, "values": {"gap_slope_with_pressure_meV_per_GPa": 14.2, "gap_slope_with_log_volume_eV": -0.34, "least_direct_gap_slope_with_log_volume_eV": 0.45, "hydrostatic_bulk_modulus_GPa": 24.4}, "ground_state": {"method": "r²SCAN+rVV10", "program": "dft", "energy_above_hull_meV_per_atom": 241, "band_gap_eV": 3.31, "magnetic_order": "none"}, "notes_on_the_results": {"notes": ["With 2% less and more volume (steps of 0.02 in ln V), and the shape and atoms relaxed, the pressure changes by +0.52 and −0.45 GPa, which is a bulk modulus of 24.4 GPa. Each 1% of volume changes a by 0.41%, b by 0.38% and c by 0.18%, and the angles too.", "The r²SCAN+rVV10 gap changes by +7 meV when squeezed and by −6 meV when stretched, so dE/d ln V is −0.34 eV and dE/dP is 14.2 meV per GPa.", "The least direct gap changes by −9 meV when squeezed and by +9 meV when stretched, so its dE/d ln V is 0.45 eV and its dE/dP is −18.5 meV per GPa.", "A slope of under 1 eV in the volume is within the method's error, so even its sign is unsure.", "The remaining notes are on the crystal's structure and ground state.", "Its volume ends 6% smaller than in the measured structure from which it began. The calculation leaves out thermal and zero-point expansion.", "Learned potentials relaxed some other structures of this formula and put them higher, and DFT didn't calculate them, so one may still be lower."]}, "run_times": {"this_property": ["r²SCAN+rVV10 relaxation in a fixed cell, 9 runs (8 atoms, 330 k-points): from 5 s (1 step) to 44 s (5 steps) on 16 vCPUs, summing to 2.5 min.", "r²SCAN+rVV10 single point with band energies, 3 runs (8 atoms, 84 k-points): from 17 s (bands at 75 k-points) to 19 s (bands at 93 k-points) on 4 vCPUs (Intel Xeon), summing to 54 s.", "Together these used 43 vCPU-minutes."]}}